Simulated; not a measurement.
{"formula": "La3YGe2", "space_group": "Immm", "property": "Bader charges", "method": {"name": "r²SCAN, with Bader's analysis of the density", "program": "our DFT code", "known_error": "In our tests on over 100 crystals, our DFT code's and VASP's mean charges of an element differed by 0.01 e in the median, and by about 0.3 e at most, in perchlorates, where our DFT code's match a calculation with all the electrons."}, "notes": ["Sites are numbered by element in the order of the structure's list, and are given only where an element's atoms differ by 0.05 e or more.", "A Bader charge is not an oxidation state: in a salt it's usually smaller, and in an alloy it also counts how the atoms share the space.", "Our own script averages the atoms' charges, and gives any maximum of the density on a bond between two like atoms of a non-metal or metalloid to those atoms.", "Electrons between the atoms, as in an electride, count as an atom's unless the density has a maximum there.", "The remaining notes are on the crystal's structure and ground state.", "r²SCAN can give a metal moments that are too large, or that the real one lacks, and can choose the wrong order."], "values": {"mean_charges_e": {"La": 1.04, "Y": 1.01, "Ge": -2.06}, "charges_of_unlike_sites_e": {"La1": 0.6, "La2": 1.26}, "mean_basin_volumes_Å3": {"La": 27.7, "Y": 21.0, "Ge": 36.7}}, "structure": {"cell": {"a": 4.51, "b": 4.687, "c": 16.816}, "sites": [["La", "2a", 0, 0, 0], ["La", "4j", 0.5, 0, 0.1824], ["Y", "2c", 0.5, 0.5, 0], ["Ge", "4j", 0.5, 0, 0.3707]], "relaxed_in": "r²SCAN", "starting_structure": "a calculated one from the Alexandria database"}, "ground_state": {"method": "r²SCAN", "program": "our DFT code", "energy_above_hull_meV_per_atom": 62, "magnetic_order": "antiferromagnetic"}, "run_times": {"this_property": ["Our DFT code, r²SCAN single point with Bader charges (12 atoms, 256 k-points, spin-polarised): 60 s on 16 vCPUs (AMD EPYC)."]}}